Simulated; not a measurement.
{"formula": "Ti5Mn4Sn", "space_group": "P4/mmm", "property": "Mössbauer parameters", "of": {"nucleus": "119Sn"}, "method": {"name": "r²SCAN", "program": "dft", "known_error": "In our tests its isomer shifts missed 27 measured ones by 0.12 mm/s on average, and its splittings were typically a quarter off, and too large for tin(II)."}, "notes": ["The parameters are for atoms at rest. Velocities are for the γ ray of 23.87 keV. The splitting has the sign of eQVzz, for the excited level's tabulated quadrupole moment Q of −132 mb (Stone, IAEA, INDC(NDS)-0833, 2021).", "The hyperfine field rests on the calculated magnetic order, leaves out its orbital and dipolar parts, and isn't given as a value. At Sb in Pd₂MnSb it was 15% too large (Phys. Rev. C 13, OSTI 7362589).", "The isomer shift is against CaSnO₃ or SnO₂, from the density at the nucleus by a straight line that is fitted to the measured shifts of 27 sites. How well it ranks similar crystals hasn't been tested.", "Spin–orbit coupling is left out, which can move the gradients at and beside Sn. In our tests it moved some heavy elements' by next to nothing, and Bi's in Bi₂Se₃ by over half.", "The gradients are those of the magnetic state, whose order, uneven filling of the orbitals or slight distortion can give a site a gradient or an asymmetry that the structure's symmetry forbids.", "The remaining notes are on the crystal's structure and ground state.", "r²SCAN can give a metal moments that are too large, or that the real one lacks, and can choose the wrong order.", "r²SCAN's large moments on Mn made several metals' volumes over 5% too large in our tests."], "caution": "The crystal's structure or ground state is in some doubt; see the notes after the results.", "structure": {"cell": {"a": 3.189, "c": 15.46}, "sites": [["Ti", "1a", 0, 0, 0], ["Ti", "2g", 0, 0, 0.1973], ["Ti", "2g", 0, 0, 0.3812], ["Mn", "2h", 0.5, 0.5, 0.0972], ["Mn", "2h", 0.5, 0.5, 0.294], ["Sn", "1d", 0.5, 0.5, 0.5]], "relaxed_in": "r²SCAN", "starting_structure": "a calculated one from the Alexandria database"}, "values": {"sites": {"Sn": {"isomer_shift_mm_per_s": 1.74, "quadrupole_splitting_mm_per_s": 0.66, "Vzz_1e21_V_per_m2": -7.9, "asymmetry": 0, "Vzz_axis": "along c (towards a neighbouring Mn)", "contact_hyperfine_field_T": null}}}, "ground_state": {"method": "r²SCAN", "program": "dft", "energy_above_hull_meV_per_atom": 84, "magnetic_order": "antiferromagnetic", "kind_of_order_is_decided_in_this_method": false}, "notes_on_the_results": {"notes": ["At Sn the calculation gives a contact hyperfine field of zero.", "By Löwdin's projections, Sn's valence shell holds 1.39 s and 3.19 p electrons, of which the p orbital along the axis of Vzz holds 1.18 electrons, and the two across it 1.00 each on average. These counts move charge from anions to cations, so they compare only between sites with like neighbours, and to about 0.03 electron. In our tests an imbalance of under 0.2 electron followed the gradient poorly. In a few test crystals an s electron was worth about +3.6 mm/s of shift, and a p electron −0.4.", "The remaining notes are on the crystal's structure and ground state.", "The magnetic order is undecided, since the lowest states are too close to rank with confidence."]}, "run_times": {"this_property": ["r²SCAN single point with electric field gradients, 2 runs (20 atoms, spin-polarised): 51 s (288 k-points) and 72 s (784 k-points) on 16 vCPUs (AMD EPYC).", "r²SCAN single point (20 atoms, 288 k-points, spin-polarised): 59 s on 16 vCPUs (AMD EPYC).", "Together these used 49 vCPU-minutes."]}}